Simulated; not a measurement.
{"formula": "In2TeS5", "space_group": "P1", "property": "refractive index and optical absorption", "method": {"name": "r²SCAN+rVV10 by independent particles, moved to HSE06's gap, without excitons, local fields, phonons or spin–orbit coupling", "program": "dft", "known_error": "In our tests on 54 crystals with direct gaps over 1.2 eV, it missed the refractive index measured below the gap by 3% on average, while Abbe numbers were about a quarter too high, and absorption near the edge was often only half the measured."}, "notes": ["Local fields, which are strong in a molecule or a molecular ion, would lower the index most along its bonds, and can halve the birefringence. If p, d or f levels of Te form a band edge, spin–orbit coupling mixes them, which can brighten a weak or forbidden transition, though not one that parity forbids.", "The onsets share the error of HSE06's gap. In our tests on 150 semiconductors to which it gave 1 to 4 eV, HSE06 missed the measured gap by 0.3 eV on average, and was up to about 1 eV too narrow in ionic ones.", "Coordinates of k are in the reciprocal axes of the conventional cell.", "The remaining notes are on the crystal's structure and ground state.", "The gap in r²SCAN+rVV10 is typically 20 to 30% too narrow, by our tests."], "caution": "Some of these results are doubtful; see the notes after them.", "structure": {"cell": {"a": 6.708, "b": 6.809, "c": 6.78, "alpha": 112.81, "beta": 98.18, "gamma": 120.93}, "sites": [["In", "1a", 0, 0, 0], ["In", "1a", 0.2799, 0.6276, 0.8817], ["Te", "1a", 0.0025, 0.5732, 0.2922], ["S", "1a", 0.2342, 0.4301, 0.4095], ["S", "1a", 0.239, 0.9212, 0.7754], ["S", "1a", 0.3258, 0.9517, 0.2963], ["S", "1a", 0.6328, 0.6148, 0.9713], ["S", "1a", 0.8805, 0.2384, 0.8499]], "relaxed_in": "r²SCAN+rVV10", "starting_structure": "a calculated one from the Alexandria database"}, "values": {"refractive_index_at_long_wavelengths": 2.55, "electronic_permittivity": 6.51, "refractive_index_at_589_nm": 2.8, "refractive_index_at_589_nm_by_polarisation": {"at 40° from a": 2.47, "at 13° from b": 2.82, "at 21° from c": 3.09}, "birefringence_at_long_wavelengths": 0.425, "birefringence_at_589_nm": 0.615, "abbe_number": null, "onset_of_direct_absorption_at_1_per_μm_eV": 2.8, "onset_above_band_gap_eV": 0.21, "onset_of_direct_absorption_at_10_per_μm_eV": 2.94, "direct_absorption_at_589_nm_per_μm": 0, "efficiency_of_an_ideal_solar_cell_0.5_μm_thick_by_direct_absorption_percent": 6.9}, "ground_state": {"method": "r²SCAN+rVV10", "program": "dft", "energy_above_hull_meV_per_atom": 114, "magnetic_order": "none"}, "notes_on_the_results": {"notes": ["Every transition is moved up by 0.61 eV, which makes the least direct gap 2.72 eV, as in HSE06. The band gap in HSE06 is 2.59 eV, and without phonons nothing is absorbed between the two.", "The transition across r²SCAN+rVV10's least direct gap, at the zone-boundary point k = (0.5, 0, 0), is weak: its Kane energy 2|p|²/m is 0.22 eV, as a mean over polarisations. The first transition at that point whose mean Kane energy is 1 eV or more lies 0.09 eV higher.", "The polarisations' onsets lie close together: their spread, from where one reaches 1 per μm to where all do, is 0.08 eV.", "Up to 10 eV, the mean ε₂, smoothed, has peaks of 8.8 at 3.7 eV and 6.9 at 7.3 eV.", "The mean index rises by 0.2762 from 656 to 486 nm, for an Abbe number of 6.5, which doesn't count, since the crystal absorbs at or near those wavelengths.", "Sunlight (AM1.5G) offers 5.1 mA/cm² above the band gap of 2.59 eV, of which a film 500 nm thick on a mirror, with no reflection at its front, absorbs 3.3 by direct transitions. With only the radiative loss of a perfect absorber with that gap, a film's efficiency would be 6.9%.", "Spin–orbit coupling, which is left out, narrows the least direct gap by 0.05 eV, and may move the onsets by as much."]}, "run_times": {"this_property": ["HSE06 single point with band energies (8 atoms, 48 k-points, bands at 9 k-points): 24 s on 16 vCPUs (AMD EPYC).", "r²SCAN+rVV10 single point with independent-particle optics, 2 runs (8 atoms, 80 k-points): 36 s (1 k-point for the optics, 16 empty bands) and 3.4 min (40 empty bands) on 4 vCPUs (AMD EPYC).", "Together these used 22 vCPU-minutes."]}}